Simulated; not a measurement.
{"formula": "YCuGa2", "space_group": "Cmmm", "property": "plasma frequency and Fermi velocity", "method": {"name": "r²SCAN", "program": "The DFT code and BoltzTraP2 26.3.1", "known_error": "In our tests on 28 metals, its plasma frequencies missed the measured ones by 13% in the median and were mostly too high, most of all in the magnets Fe and FeSn, at 1.7 and 2.6 times the measured."}, "notes": ["BoltzTraP2 interpolated the bands from 623 irreducible k-points. The sums over the Fermi surface are at 300 K, without spin–orbit coupling. The plasma frequency is Drude's, unscreened. All electrons are taken to have one mean free path λ, which isn't calculated. Correlations that make electrons heavier are left out."], "structure": {"cell": {"a": 4.098, "b": 17.627, "c": 4.051}, "sites": [["Y", "4i", 0, 0.3551, 0], ["Cu", "4j", 0, 0.0789, 0.5], ["Ga", "2a", 0, 0, 0], ["Ga", "2c", 0.5, 0, 0.5], ["Ga", "4j", 0, 0.2131, 0.5]], "relaxed_in": "r²SCAN", "starting_structure": "a calculated one from the Open Quantum Materials Database"}, "values": {"plasma_frequency_eV": 5.4, "rms_fermi_velocity_1e5_m_per_s": 6.8, "resistivity_times_mean_free_path_1e-16_ohm_m2": 12.0, "lowest_plasma_frequency_eV": 4.82, "highest_plasma_frequency_eV": 5.7, "resistivity_times_mean_free_path_along_best_axis_1e-16_ohm_m2": 10.5, "resistivity_times_mean_free_path_along_worst_axis_1e-16_ohm_m2": 15.6}, "ground_state": {"method": "r²SCAN", "program": "dft", "energy_above_hull_meV_per_atom": 10, "magnetic_order": "none"}, "notes_on_the_results": {"notes": ["The plasma frequency is 5.70 eV along c, 5.65 along a and 4.82 along b, with a root mean square of 5.40. On their own k-mesh, these sums have 0.44 states per eV and atom at the Fermi level.", "The resistivity times λ is 10.5 × 10⁻¹⁶ Ω m² along c, 10.9 along a and 15.6 along b, with a harmonic mean of 12.0.", "The remaining notes are on the crystal's structure and ground state.", "The crystal lies 10 meV per atom above another structure of this formula, one built by analogy with a form of CeCuGa₂, in space group Cmcm."]}, "run_times": {"this_property": ["r²SCAN single point with band energies (8 atoms, 320 k-points, bands at 102 k-points): 17 s on 4 vCPUs (AMD EPYC).", "r²SCAN single point with band energies, 4 runs (8 atoms, 320 k-points): from 7 s (bands at 238 k-points) to 16 s (bands at 623 k-points) on 16 vCPUs (AMD EPYC), summing to 47 s.", "BoltzTraP2, band interpolation and Boltzmann transport, 3 runs (8 atoms, 5 bands): from 7 s (102 irreducible k-points) to 9 s (623 irreducible k-points) on 4 vCPUs (AMD EPYC), summing to 24 s.", "Together these used 15 vCPU-minutes."]}}